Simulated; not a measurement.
{"formula": "Sc2AlSi2", "space_group": "P4/mbm", "property": "surface energy and work function", "of": {"face": "(3 1 0)", "termination": "Si, with Sc at 0.09 Å beneath it as cut"}, "method": {"name": "r²SCAN on a slab", "program": "dft", "known_error": "In our r²SCAN tests, work functions were 0.2 eV too low on average and up to 0.7 (37 faces of 16 crystals), and five elements' mean surface energies within 21% of measurement; compounds' are untested."}, "notes": ["The surface stress is rough: in our test on one face of a metal, it went from 0.8 to 1.9 N/m with the mesh and the thickness.", "The cut breaks 14.4 Sc–Al (3.15 Å), 14.4 Sc–Si (2.72 to 2.84 Å), 12.0 Sc–Sc (3.28 to 3.43 Å), 7.2 Al–Si (2.60 Å) and 2.4 Si–Si (2.35 Å) bonds per nm², for the two new faces together.", "The slab is bare and stoichiometric. A learned potential (PET-OMat) chose its cut and starting positions, from which r²SCAN relaxed it. A reconstruction may have been missed, and no other thickness was tried."], "values": {"surface_energy_J_per_m2": 1.34, "work_function_eV": 3.9, "tensile_surface_stress_averaged_over_directions_N_per_m": 1.6, "outer_atoms_move_out_from_slab_middle_A": {"Si": 0.01}}, "structure": {"cell": {"a": 6.585, "c": 3.998}, "sites": [["Sc", "4g", 0.1759, 0.6759, 0], ["Al", "2b", 0, 0, 0.5], ["Si", "4h", 0.374, 0.874, 0.5]], "relaxed_in": "r²SCAN", "starting_structure": "a calculated one from the Materials Project", "slab": {"atoms": 50, "thickness_A": 10.4, "surface_cell": {"a": 4.0, "b": 20.82, "gamma": 90.0}}}, "ground_state": {"method": "r²SCAN", "program": "dft", "energy_above_hull_meV_per_atom": 0, "magnetic_order": "none"}, "run_times": {"this_property": ["The learned potential PET-OMat, first guess at the structure, which DFT may not use (10 atoms): 7 s on 4 vCPUs (AMD EPYC).", "The learned potential PET-OMat, screening and relaxations of candidate slabs, 3 runs (at most 112 atoms): from 42 s (1 face) to 3.6 min (12 faces) on 16 vCPUs, summing to 5.3 min.", "r²SCAN relaxation in a fixed cell, 5 runs (cell with vacuum): from 31 s (20 atoms, 60 k-points, 6 steps) to 54 s (30 atoms, 40 k-points, 5 steps) on 16 vCPUs (AMD EPYC), summing to 3.4 min.", "r²SCAN single point, 9 runs: from 11 s (10 atoms, 1,260 k-points) to 55 s (30 atoms, 84 k-points, cell with vacuum) on 16 vCPUs (AMD EPYC), summing to 4.5 min.", "Together these used 3.5 vCPU-hours.", "These runs were for 5 cuts of its faces together."]}}